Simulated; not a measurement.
{"formula": "LaAuGe", "space_group": "P6_3mc", "property": "surface energy and work function", "of": {"face": "(0 0 0 1)", "terminations": ["half a plane of La, with Au at 1.97 Å beneath it as cut", "half a plane of La, with Ge at 1.89 Å beneath it as cut"]}, "method": {"name": "r²SCAN on a slab", "program": "dft", "known_error": "In our r²SCAN tests, work functions were 0.2 eV too low on average and up to 0.7 (37 faces of 16 crystals), and five elements' mean surface energies within 21% of measurement; compounds' are untested."}, "notes": ["The surface stress is rough: in our test on one face of a metal, it went from 0.8 to 1.9 N/m with the mesh and the thickness.", "The cut leaves half of one plane on each side, and a face that ends in a whole plane can have very different values.", "The cut breaks 17.2 La–Au (3.25 to 3.37 Å) and 17.2 La–Ge (3.21 to 3.42 Å) bonds per nm², for the two new faces together.", "The slab's two sides differ, so its energy and stress are their means, and any pair of numbers is in the order of the terminations.", "The slab is bare and stoichiometric. A learned potential (PET-OMat) chose its cut and starting positions, from which r²SCAN relaxed it, with its middle held. A reconstruction may have been missed, and no other thickness was tried.", "The values leave out spin–orbit coupling."], "values": {"mean_surface_energy_J_per_m2": 1.26, "work_function_eV": [1.93, 1.73], "mean_tensile_surface_stress_averaged_over_directions_N_per_m": 0.3, "outer_atoms_move_out_from_slab_middle_A": [{"La": -0.41}, {"La": -0.34}]}, "structure": {"cell": {"a": 4.484, "c": 8.246}, "sites": [["La", "2a", 0, 0, 0], ["Au", "2b", "1/3", "2/3", 0.2392], ["Ge", "2b", "1/3", "2/3", 0.7705]], "relaxed_in": "r²SCAN", "starting_structure": "a measured one from the Crystallography Open Database", "slab": {"atoms": 24, "thickness_A": 16.5, "surface_cell": {"a": 4.48, "b": 7.77, "gamma": 90.0}}}, "ground_state": {"method": "r²SCAN", "program": "dft", "energy_above_hull_meV_per_atom": 0, "magnetic_order": "none"}, "notes_on_the_results": {"notes": ["Another cut of this face gives 1.46 J/m², as the mean of its two sides."]}, "run_times": {"this_property": ["The learned potential PET-OMat, first guess at the structure, which DFT may not use (6 atoms): 7 s on 4 vCPUs (Intel Xeon).", "The learned potential PET-OMat, screening and relaxations of candidate slabs, 3 runs (at most 112 atoms): from 24 s (1 face) to 4.3 min (13 faces) on 16 vCPUs (AMD EPYC), summing to 5.7 min.", "r²SCAN relaxation in a fixed cell (30 atoms, 36 k-points, cell with vacuum, 8 steps): 7 s on one H100 GPU.", "r²SCAN relaxation in a fixed cell, 5 runs (cell with vacuum): from 22 s (12 atoms, 81 k-points, 4 steps) to 9.6 min (60 atoms, 20 k-points, 10 steps) on 16 vCPUs, summing to 14 min.", "r²SCAN single point, 5 runs: from 39 s (6 atoms, 1,352 k-points) to 7.8 min (30 atoms, 65 k-points, cell with vacuum) on 4 vCPUs (Intel Xeon), summing to 15 min.", "r²SCAN single point, 5 runs: from 54 s (12 atoms, 728 k-points) to 2.9 min (60 atoms, 35 k-points, cell with vacuum) on 16 vCPUs, summing to 7.8 min.", "r²SCAN single point (12 atoms, 805 k-points): 6 s on one H100 GPU.", "Together these used 8.5 vCPU-hours and 14 s of an H100.", "These runs were for 6 cuts of its faces together."]}}